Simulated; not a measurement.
{"formula": "K7Nb(SO4)6", "space_group": "R-3", "property": "phonon spectrum", "method": {"name": "harmonic phonons by finite displacements in r²SCAN", "program": "Our DFT code for the forces and phonopy 4.13 for the interpolation, with our own scripts for the force constants and sums", "known_error": "In our tests of r²SCAN, 11 of 136 crystals with a measured structure had an imaginary mode, and in 7 crystals whose lowest mode was at 20i to 73i cm⁻¹, VASP's lay within 9 cm⁻¹ of it."}, "notes": ["The force constants are from frozen waves at 4 distinct wavevectors, on a superlattice that is at least 18 Å across.", "The LO–TO splitting is from Born charges and ε∞ found by perturbation theory in our DFT code with r²SCAN.", "The optical frequencies at Γ are without the shift of the longitudinal modes.", "The zone's boundary is listed only where a wave doubles the cell.", "The dispersion's lines are in the reciprocal axes of the conventional cell, and run from Γ up to the wave that doubles the primitive cell. A point with * is interpolated, which is least sure for the lowest branches, and can make a real mode imaginary. At ζ = 0 the longitudinal modes have their shift for that direction. Only the lowest and the highest modes are listed, and … stands for the rest.", "A negative frequency is an imaginary one.", "Wavevectors q are in the reciprocal axes of the conventional cell. After ≡ comes the shortest equivalent one.", "The remaining notes are on the crystal's structure and ground state.", "In a wide-gap oxide of Ti, V, Nb, Ta, Mo or W, the gap in r²SCAN is typically 0 to 15% below the measured edge of absorption, by our tests."], "caution": "Some of these results are doubtful; see the notes after them.", "structure": {"cell": {"a": 15.263, "c": 9.234}, "sites": [["K", "3a", 0, 0, 0], ["K", "18f", 0.0497, 0.447, 0.7814], ["Nb", "3b", 0, 0, 0.5], ["S", "18f", 0.0333, 0.1914, 0.7249], ["O", "18f", -0.0042, 0.7385, 0.3347], ["O", "18f", 0.0114, 0.8473, 0.1325], ["O", "18f", 0.0149, 0.9026, 0.3775], ["O", "18f", 0.0887, 0.8579, 0.7235]], "relaxed_in": "r²SCAN", "starting_structure": "a measured one from the Crystallography Open Database"}, "values": {"has_imaginary_modes": null, "highest_frequency_cm-1": 1265, "optical_frequencies_at_gamma_cm-1": [17, 39, 44, 44, 58, 64, 65, 65, 70, 70, 71, 71, 73, 83, 83, 83, 83, 95, 102, 110, 110, 111, 120, 120, 126, 132, 132, 132, 134, 134, 139, 144, 144, 144, 145, 145, 156, 160, 160, 164, 164, 170, 170, 178, 180, 185, 185, 189, 189, 206, 213, 242, 242, 268, 309, 309, 315, 423, 429, 429, 429, 435, 435, 441, 441, 448, 448, 450, 451, 578, 581, 582, 582, 582, 582, 591, 591, 591, 591, 594, 598, 651, 651, 658, 665, 665, 665, 812, 823, 823, 854, 854, 1014, 1046, 1046, 1050, 1051, 1051, 1101, 1193, 1205, 1205, 1213, 1213, 1218, 1235, 1235, 1235, 1240, 1240, 1258], "highest_longitudinal_frequency_at_gamma_cm-1": 1264, "frequencies_at_zone_boundary_cm-1": {"q = (0, 1/2, 1) ≡ (1/2, 1/2, 0)": [-11, 18, 33, 39, 42, 47, 50, 52, 55, 62, 64, 67, 70, 76, 76, 83, 87, 89, 93, 95, 96, 98, 99, 102, 106, 106, 113, 116, 125, 129, 131, 133, 134, 134, 138, 146, 148, 151, 154, 157, 166, 166, 167, 172, 172, 177, 178, 178, 183, 188, 189, 194, 208, 214, 241, 247, 269, 310, 317, 337, 427, 427, 430, 430, 436, 437, 440, 444, 445, 447, 450, 452, 580, 581, 583, 583, 583, 586, 588, 589, 592, 593, 594, 600, 644, 650, 657, 665, 668, 669, 816, 830, 847, 861, 879, 1014, 1046, 1047, 1050, 1051, 1054, 1101, 1199, 1200, 1206, 1208, 1221, 1222, 1231, 1232, 1237, 1251, 1263, 1265], "q = (1/2, 0, 1/2)": [23, 30, 32, 39, 40, 43, 47, 48, 53, 54, 67, 71, 75, 77, 80, 83, 85, 87, 90, 94, 96, 97, 100, 102, 108, 108, 114, 116, 122, 127, 129, 133, 134, 139, 140, 147, 149, 150, 153, 156, 158, 167, 168, 171, 172, 177, 177, 182, 184, 188, 189, 191, 207, 214, 242, 251, 269, 306, 315, 337, 427, 428, 429, 431, 438, 439, 441, 442, 444, 447, 450, 452, 579, 581, 582, 582, 584, 584, 588, 590, 591, 594, 598, 599, 644, 651, 658, 665, 668, 669, 819, 835, 847, 867, 874, 1014, 1047, 1048, 1051, 1051, 1055, 1101, 1203, 1204, 1207, 1211, 1215, 1224, 1228, 1229, 1243, 1249, 1257, 1261], "q = (0, 0, 3/2) ≡ (0, 1, 1/2)": [35, 35, 37, 39, 39, 46, 46, 53, 54, 54, 60, 62, 71, 71, 77, 77, 77, 77, 83, 93, 95, 95, 106, 111, 112, 112, 119, 119, 124, 125, 137, 137, 140, 141, 142, 142, 145, 148, 148, 154, 164, 164, 170, 173, 173, 175, 175, 178, 184, 184, 190, 190, 209, 219, 248, 248, 267, 313, 313, 314, 427, 429, 429, 431, 432, 432, 439, 439, 447, 447, 450, 451, 582, 582, 583, 583, 583, 584, 589, 589, 593, 593, 594, 600, 654, 654, 658, 665, 666, 666, 818, 828, 828, 879, 879, 1014, 1049, 1049, 1051, 1051, 1051, 1101, 1201, 1201, 1204, 1214, 1214, 1221, 1229, 1242, 1242, 1242, 1260, 1260]}, "dispersion_cm-1": {"(ζ, 0, 0)": {"ζ = 0": [0, 0, 0, 17, 39, 44, 45, 58, 64, 65, 65, 70, 70, 71, 72, 73, 83, 83, 83, 88, "…", 1235, 1235, 1240, 1240, 1258, 1263], "ζ = 3/4*": [-2, 13, 31, 36, 45, 46, 49, 53, 61, 63, 65, 68, 70, 76, 77, "…", 1234, 1235, 1251, 1263, 1264], "ζ = 3/2": [-11, 18, 33, 39, 42, 47, 50, 52, 55, 62, 64, 67, 70, 76, 76, "…", 1232, 1237, 1251, 1263, 1265]}, "(ζ, ζ, 0)": {"ζ = 0": [0, 0, 0, 17, 39, 44, 45, 58, 64, 65, 65, 70, 70, 71, 72, 73, 83, 83, 83, 88, "…", 1235, 1235, 1240, 1240, 1258, 1263], "ζ = 1/3*": [-4, 18, 31, 34, 40, 45, 50, 52, 57, 58, 64, 67, 69, 75, 76, "…", 1234, 1238, 1248, 1262, 1264], "ζ = 1/2": [-11, 18, 33, 39, 42, 47, 50, 52, 55, 62, 64, 67, 70, 76, 76, "…", 1232, 1237, 1251, 1263, 1265]}, "(0, 0, ζ)": {"ζ = 0": [0, 0, 0, 19, 39, 44, 44, 62, 64, 65, 65, 70, 70, 71, 71, 74, 83, 83, 83, 83, 95, 110, 110, 110, 111, "…", 1227, 1235, 1235, 1235, 1240, 1240, 1264], "ζ = 3/4*": [12, 12, 28, 45, 45, 48, 55, 55, 57, 62, 62, 64, 77, 77, 80, 84, 84, 89, 91, 91, 97, 100, 100, "…", 1221, 1231, 1231, 1234, 1257, 1262, 1262], "ζ = 3/2": [35, 35, 37, 39, 39, 46, 46, 53, 54, 54, 60, 62, 71, 71, 77, 77, 77, 77, 83, 93, 95, 95, 106, "…", 1221, 1229, 1242, 1242, 1242, 1260, 1260]}}, "density_of_states": {"bin_width_cm-1": 100, "percent_of_modes": [19, 26, 4, 3, 11, 11, 5, 0, 4, 0, 5, 1, 10], "percent_imaginary": 0.1}, "mean_frequency_cm-1": null, "zero_point_energy_meV_per_atom": null, "vibrational_entropy_J_per_K_mol_atoms": null, "isochoric_heat_capacity_J_per_K_mol_atoms": null}, "ground_state": {"method": "r²SCAN", "program": "our DFT code", "energy_above_hull_meV_per_atom": 0, "magnetic_order": "none"}, "notes_on_the_results": {"notes": ["It isn't settled whether any mode is imaginary. The lowest calculated mode is 11i cm⁻¹ at q = (0, 1/2, 1) ≡ (1/2, 1/2, 0). That mode's stiffness is within the calculation's noise of zero. It has 60% of its kinetic energy on O and 37% on K. O moves furthest.", "The sums over the modes don't count as values, since they need every mode to be real, which is in doubt. With every imaginary mode, which is 0.1% of all, taken as a real one of the same size, the sums over the zone give a mean frequency of 444 cm⁻¹, a zero-point energy of 82.5 meV per atom, and at 298 K an entropy of 23.7 and a heat capacity of 17.2 J/(K·mol of atoms). The lowest gap in the spectrum runs from 198 to 206 cm⁻¹."]}, "run_times": {"this_property": ["Our DFT code, r²SCAN single point, 177 runs: from 13 s (38 atoms, 32 k-points) to 1.8 min (76 atoms, 16 k-points) on 16 vCPUs, summing to 92 min.", "Our DFT code, r²SCAN DFPT permittivity and Born charges with their ground state (38 atoms, 3×3×3 k-mesh, further k-points of its own for the field's response): 23 s on 16 vCPUs (AMD EPYC).", "phonopy, phonon spectrum and thermal properties from given force constants (38 atoms): 8 s on 4 vCPUs (AMD EPYC).", "phonopy, phonon density of states from given force constants (38 atoms): 4 s on 4 vCPUs (Intel Xeon).", "phonopy, phonon dispersion from given force constants (38 atoms): 3 s on 4 vCPUs (AMD EPYC).", "Together these used 25 vCPU-hours."]}}